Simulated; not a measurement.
{"formula": "Ba2Bi3", "space_group": "P4/mbm", "property": "Bader charges", "method": {"name": "r²SCAN+rVV10, with Bader's analysis of the density", "program": "our DFT code", "known_error": "In our tests on over 100 crystals, our DFT code's and VASP's mean charges of an element differed by 0.01 e in the median, and by about 0.3 e at most, in perchlorates, where our DFT code's match a calculation with all the electrons."}, "notes": ["Sites are numbered by element in the order of the structure's list, and are given only where an element's atoms differ by 0.05 e or more.", "A Bader charge is not an oxidation state: in a salt it's usually smaller, and in an alloy it also counts how the atoms share the space.", "Our own script averages the atoms' charges, and gives any maximum of the density on a bond between two like atoms of a non-metal or metalloid to those atoms.", "Electrons between the atoms, as in an electride, count as an atom's unless the density has a maximum there.", "The values leave out spin–orbit coupling."], "caution": "The crystal's structure or ground state is in some doubt; see the notes after the results.", "structure": {"cell": {"a": 8.676, "c": 5.102}, "sites": [["Ba", "4g", 0.176, 0.676, 0], ["Bi", "2b", 0, 0, 0.5], ["Bi", "4h", 0.3724, 0.8724, 0.5]], "relaxed_in": "r²SCAN+rVV10", "starting_structure": "a calculated one from the Alexandria database"}, "values": {"mean_charges_e": {"Ba": 1.24, "Bi": -0.83}, "charges_of_unlike_sites_e": {"Bi1": -0.63, "Bi2": -0.93}, "mean_basin_volumes_Å3": {"Ba": 30.4, "Bi": 43.7}}, "ground_state": {"method": "r²SCAN+rVV10", "program": "our DFT code", "energy_above_hull_meV_per_atom": 57, "magnetic_order": "none"}, "notes_on_the_results": {"notes": ["The remaining notes are on the crystal's structure and ground state.", "The crystal lies 57 meV per atom above another structure of this formula, a measured one (COD 4311686) in space group Immm.", "Spin–orbit coupling takes the ground state's density of states at the Fermi level from 0.59 to 0.88 per eV per atom. So large a change may come from a sharp peak, and is then unreliable."]}, "run_times": {"this_property": ["Our DFT code, r²SCAN+rVV10 single point with Bader charges (10 atoms, 250 k-points): 67 s on 4 vCPUs (Intel Xeon)."]}}